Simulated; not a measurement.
{"formula": "Y3ZnGa2", "space_group": "P-3m1", "property": "Bader charges", "method": {"name": "r²SCAN, with Bader's analysis of the density", "program": "our DFT code", "known_error": "In our tests on over 100 crystals, our DFT code's and VASP's mean charges of an element differed by 0.01 e in the median, and by about 0.3 e at most, in perchlorates, where our DFT code's match a calculation with all the electrons."}, "notes": ["Sites are numbered by element in the order of the structure's list, and are given only where an element's atoms differ by 0.05 e or more.", "A Bader charge is not an oxidation state: in a salt it's usually smaller, and in an alloy it also counts how the atoms share the space.", "Our own script averages the atoms' charges, and gives any maximum of the density on a bond between two like atoms of a non-metal or metalloid to those atoms.", "Electrons between the atoms, as in an electride, count as an atom's unless the density has a maximum there."], "structure": {"cell": {"a": 5.037, "c": 12.349}, "sites": [["Y", "2c", 0, 0, 0.25], ["Y", "2d", "1/3", "2/3", 0.0822], ["Y", "2d", "1/3", "2/3", 0.5824], ["Zn", "2d", "1/3", "2/3", 0.8322], ["Ga", "1a", 0, 0, 0], ["Ga", "1b", 0, 0, 0.5], ["Ga", "2d", "1/3", "2/3", 0.3274]], "relaxed_in": "r²SCAN", "starting_structure": "a calculated one from the Alexandria database"}, "values": {"mean_charges_e": {"Y": 1.46, "Zn": -1.19, "Ga": -1.59}, "charges_of_unlike_sites_e": {"Ga1": -1.7, "Ga2": -1.54, "Ga3": -1.56}, "mean_basin_volumes_Å3": {"Y": 17.3, "Zn": 25.4, "Ga": 29.1}}, "ground_state": {"method": "r²SCAN", "program": "our DFT code", "energy_above_hull_meV_per_atom": 56, "magnetic_order": "none"}, "run_times": {"this_property": ["Our DFT code, r²SCAN single point with Bader charges (12 atoms, 400 k-points): 45 s on 4 vCPUs (Intel Xeon)."]}}